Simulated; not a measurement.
{"formula": "CaRuF6", "space_group": "P312", "property": "electric field gradients and quadrupole couplings", "method": {"name": "r²SCAN", "program": "dft", "known_error": "In our tests on 74 crystals, none a known magnet or with a U, 83 quadrupole couplings lay typically 10% from the measured ones, but small ones can be far off, and in four salts with nearly degenerate d orbitals Fe's Mössbauer splittings were mostly 1.6 to 3 times too large."}, "notes": ["The gradients are for atoms at rest. Vzz is the tensor's principal value of largest size. A coupling is the size of eQVzz/h, for the isotope's tabulated quadrupole moment Q (Stone, IAEA, INDC(NDS)-0833, 2021).", "The remaining notes are on the crystal's structure and ground state.", "r²SCAN can choose the wrong magnetic order, or give one to a crystal that really has none."], "caution": "The crystal's structure or ground state is in some doubt; see the notes after the results.", "structure": {"cell": {"a": 5.152, "c": 5.043}, "sites": [["Ca", "1a", 0, 0, 0], ["Ru", "1d", "1/3", "2/3", 0.5], ["F", "6l", 0.0351, 0.366, 0.2721]], "relaxed_in": "r²SCAN", "starting_structure": "a calculated one from the Alexandria database"}, "values": {"sites": {"Ca": {"Vzz_1e21_V_per_m2": -1.4, "asymmetry": 0.2, "Vzz_axis": "at 47° to its shortest bond (to F)", "isotope": "43Ca", "quadrupole_coupling_size_MHz": 1.38, "highest_NQR_line_MHz": 0.294}, "Ru": {"Vzz_1e21_V_per_m2": 24.8, "asymmetry": 0.05, "isotope": "101Ru", "quadrupole_coupling_size_MHz": 275, "highest_NQR_line_MHz": 82.6}, "F": {"Vzz_1e21_V_per_m2": 14.1, "asymmetry": 0.28}}}, "ground_state": {"method": "r²SCAN", "program": "dft", "energy_above_hull_meV_per_atom": 0, "magnetic_order": "antiferromagnetic", "kind_of_order_is_decided_in_this_method": false}, "notes_on_the_results": {"notes": ["The gradients are those of the magnetic state, whose order, uneven filling of the orbitals or slight distortion can give a site a gradient or an asymmetry that the structure's symmetry forbids. Where it makes a site's atoms differ, the largest is given. Vzz runs from +13.5 to +14.1 at F. An NQR line leaves out the hyperfine field of that order, which would split it.", "The remaining notes are on the crystal's structure and ground state.", "The magnetic order is undecided, since the lowest states are too close to rank with confidence.", "In its magnetic order, a distortion strains the crystal by up to 0.9% and shifts atoms by up to 0.03 Å, which is averaged out in the structure that is given.", "Without a U, the gap in r²SCAN of a compound with moments on an open d shell can be several times too narrow.", "The ground state leaves out spin–orbit coupling, which is strong on Ru, and can change or remove the moments, and with them the order and any gap."]}, "run_times": {"this_property": ["r²SCAN single point with electric field gradients (32 atoms, 128 k-points, spin-polarised): 2.6 min on 16 vCPUs (AMD EPYC)."]}}